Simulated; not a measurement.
{"formula": "AgScP2S6", "space_group": "P-31c", "property": "point defect", "of": {"defect": "O on S's site"}, "method": {"name": "DD-RSH-CAM supercell at one k-point, with the atoms held where r²SCAN+rVV10 left them after a search in PBEsol, and corrected for its size", "program": "VASP 6.6.1, with our DFT code for the band gap and the permittivities, and pydefect 0.10.1 for the correction", "known_error": "This sort of defect wasn't checked systematically, but donors' levels deeper than 0.1 eV were 0.4 eV from measured ones on average, and anion vacancies' 0.2 eV."}, "notes": ["Charges from +2 to −2 were calculated, in a supercell of 60 atoms whose images lie 10.7 Å apart. There, at one mean-value k-point, away from Γ, VASP relaxed 13 defect structures with PBEsol, and then, with r²SCAN+rVV10, the best at each charge that the defect held. A relaxation stops, often at its first step in the second functional, once it is predicted to gain under 4 meV more in the first or 8 meV in the second, and that gain is counted. One that runs out of steps may have up to 50 meV left. The size correction (after Kumagai and Oba) uses a static permittivity of 5.4 to 12.4 by axis.", "An electron that might trap itself beside it wasn't sought.", "The remaining notes are on the crystal's structure and ground state.", "r²SCAN+rVV10 puts Cu's and Ag's filled d levels too high, so such a compound's gap is typically 0.6 to 1.1 eV too narrow, and can close."], "caution": "Some of these results are doubtful; see the notes after them.", "structure": {"cell": {"a": 6.163, "c": 12.914}, "sites": [["Ag", "2c", "1/3", "2/3", 0.25], ["Sc", "2a", 0, 0, 0.25], ["P", "4f", "1/3", "2/3", 0.6644], ["S", "12i", 0.0303, 0.3383, 0.6209]], "relaxed_in": "r²SCAN+rVV10", "starting_structure": "a measured one from the Crystallography Open Database"}, "values": {"stable_charges": null, "transition_levels": null}, "ground_state": {"method": "r²SCAN+rVV10", "program": "our DFT code", "energy_above_hull_meV_per_atom": 0, "magnetic_order": "none"}, "notes_on_the_results": {"notes": ["VASP then ran DD-RSH-CAM on three of the defect's structures and on the perfect cell, with the atoms held. Those are the states that were stable in r²SCAN or might become so, and the hybrid hasn't tested any other charge. The valence-band top is the perfect cell's highest level, moved by r²SCAN's step from its k-point to the true top, and the gap of 3.6 eV is DD-RSH-CAM's by our DFT code. DD-RSH-CAM's share of exact exchange falls from 100% at short range to 16% at long range, which is the inverse of the crystal's electronic permittivity, and is half way between at 0.4 Å.", "Its levels in DD-RSH-CAM aren't settled, since at a charge of +1 a carrier has a wide orbital, which in so small a cell gains up to 0.3 eV too much by exchange with itself.", "Counting from the valence-band top, the study from r²SCAN+rVV10's energies, in HSE06's gap of 3.0 eV, has (+1/0) at 0.28 eV; (0/−2) unsettled at 2.92 eV. That puts (+1/0) 2.68 eV below HSE06's conduction-band bottom. That study's energy at a charge of +1 isn't plain r²SCAN's, whose self-interaction tends to spread a carrier. The trapped hole's energy is taken from its orbital, as calculated in the same structure without that carrier. Not all of that study's levels are settled.", "These further numbers aren't settled. By DD-RSH-CAM's own states, at +1, 0 and −2, (+1/0) lies 0.33 eV above the valence-band top, and (0/−2) lies 0.05 eV below the conduction-band bottom. The energy of so spread a hole depends on the cell. At its one k-point, the perfect crystal's highest filled level lies 0.04 eV below the valence-band top, and the hole gains up to 0.27 eV by exchange with itself."]}, "run_times": {"this_property": ["Our DFT code, r²SCAN DFPT permittivity and Born charges with their ground state (20 atoms, 48 k-points, further k-points of its own for the field's response): 28 s on 16 vCPUs (AMD EPYC).", "Our DFT code, RPA@r²SCAN dielectric matrix at one q-point with its ground state (20 atoms, 4 k-points, 1,772 empty bands, 150 eV screening cutoff): 67 s on 16 vCPUs (AMD EPYC).", "Our DFT code, DD-RSH-CAM single point (20 atoms, 32 k-points): 73 s on 16 vCPUs (AMD EPYC).", "Our DFT code, DD-RSH-CAM's screened stand-in single point with band energies (20 atoms, 32 k-points, bands at 4 k-points): 2.3 min on 16 vCPUs (AMD EPYC).", "Our DFT code, r²SCAN single point, 2 runs (20 atoms): 9 s (32 k-points) and 14 s (108 k-points) on 4 vCPUs (AMD EPYC).", "Our DFT code, r²SCAN single point with band energies, 3 runs (20 atoms, 32 k-points): from 7 s (bands at 31 k-points) to 9 s (bands at 26 k-points) on 16 vCPUs (AMD EPYC), summing to 24 s.", "Our DFT code, r²SCAN single point with band energies (20 atoms, 75 k-points, bands at 4 k-points): 10 s on 4 vCPUs (AMD EPYC).", "Our DFT code, HSE06 single point with band energies (20 atoms, 32 k-points, bands at 4 k-points): 1.7 min on 16 vCPUs (AMD EPYC).", "Our DFT code, r²SCAN DFPT Γ-point phonons, permittivity and Born charges with their ground state (20 atoms, 48 k-points, further k-points of its own for the field's response): 64 s on 16 vCPUs (AMD EPYC).", "pydefect, finite-size charge corrections, 27 runs: 2 to 6 s each on 4 vCPUs (AMD EPYC), summing to 95 s.", "Its runs, timed or not, include those on the perfect crystal, and the semilocal search for the defect's structures."]}}